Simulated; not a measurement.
{"formula": "Pa3N4Se", "space_group": "P4/mmm", "property": "electric field gradients and quadrupole couplings", "method": {"name": "r²SCAN", "program": "dft", "known_error": "In our tests on 74 crystals, none a known magnet or with a U, 83 quadrupole couplings lay typically 10% from the measured ones, but small ones can be far off, and in four salts with nearly degenerate d orbitals Fe's Mössbauer splittings were mostly 1.6 to 3 times too large."}, "notes": ["The gradients are for atoms at rest. Vzz is the tensor's principal value of largest size. A coupling is the size of eQVzz/h, for the isotope's tabulated quadrupole moment Q (Stone, IAEA, INDC(NDS)-0833, 2021). A site's number counts its element's sites in the structure's order.", "Spin–orbit coupling is left out, which can move the gradients at and beside Pa. In our tests it moved some heavy elements' by next to nothing, and Bi's in Bi₂Se₃ by over half.", "The gradients are those of the magnetic state, whose order, uneven filling of the orbitals or slight distortion can give a site a gradient or an asymmetry that the structure's symmetry forbids. Where it makes a site's atoms differ, the largest is given. An NQR line leaves out the hyperfine field of that order, which would split it.", "The remaining notes are on the crystal's structure and ground state.", "Few compounds of Pa have been made, so a missing competing phase is likelier than usual.", "DFT can miss strong correlation in the 5f bands of protactinium, so the real states at the Fermi level may be quite different.", "r²SCAN can give a metal moments that are too large, or that the real one lacks, and can choose the wrong order."], "caution": "Some of these results are doubtful; see the notes after them.", "values": {"sites": {"Pa1": {"Vzz_1e21_V_per_m2": null}, "Pa2": {"Vzz_1e21_V_per_m2": null}, "N": {"Vzz_1e21_V_per_m2": 0.48, "asymmetry": 0.95, "Vzz_axis": "along c", "isotope": "14N", "quadrupole_coupling_size_MHz": 0.236, "highest_NQR_line_MHz": 0.233}, "Se": {"Vzz_1e21_V_per_m2": -4.58, "asymmetry": 0.0}}}, "structure": {"cell": {"a": 3.867, "c": 8.751}, "sites": [["Pa", "1a", 0, 0, 0], ["Pa", "2h", 0.5, 0.5, 0.2845], ["N", "4i", 0, 0.5, 0.1595], ["Se", "1b", 0, 0, 0.5]], "relaxed_in": "r²SCAN", "starting_structure": "a calculated one from the Alexandria database"}, "ground_state": {"method": "r²SCAN", "program": "dft", "energy_above_hull_meV_per_atom": 0, "magnetic_order": "ferromagnetic"}, "notes_on_the_results": {"notes": ["In 10²¹ V/m², Vzz comes out as −2.58 (asymmetry 0.00) at Pa1 and +25.0 (asymmetry 0.00) at Pa2. That isn't given as a value, since the f shell may be partly filled, and this calculation can't be relied on for which of its orbitals are filled.", "By Löwdin's projections, N's p orbital along the axis of Vzz holds 1.31 electrons, and the two across it 1.31 each on average. These counts move charge from anions to cations, so they compare only between sites with like neighbours, and to about 0.03 electron. In our tests an imbalance of under 0.2 electron followed the gradient poorly.", "At Se, a coarser mesh of k-points may change the gradient by up to a quarter, or by 0.04 × 10²¹ V/m² where it is small.", "Where the asymmetry is near 1, Vzz's sign and axis say little.", "The remaining notes are on the crystal's structure and ground state.", "The ground state's bands, in r²SCAN, touch or overlap only slightly, and that functional can close a real gap."]}, "run_times": {"this_property": ["r²SCAN single point with electric field gradients, 2 runs (8 atoms, spin-polarised): 34 s (1,440 k-points) and 65 s (3,072 k-points) on 16 vCPUs (Intel Xeon).", "r²SCAN single point (8 atoms, 800 k-points, spin-polarised): 37 s on 4 vCPUs (AMD EPYC).", "Together these used 29 vCPU-minutes."]}}